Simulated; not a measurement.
{"material": "CoSn₂ on AlGaN₂(000-1)", "family": "contacts to nitride semiconductors", "design": {"semiconductor": "AlGaN2", "face": "(000-1)", "contact": "CoSn2"}, "name": "CoSn₂ on AlGaN₂(000-1)", "semiconductor": "AlGaN2", "semiconductor_face": "(000-1)", "contact": "CoSn2", "contact_structure": "relaxed from COD 1524261", "contact_space_group": "I4/mcm", "spin": "none, so any magnetic order is left out", "terminating_element": null, "segregated_element": null, "method": "Periodic cells of alternating semiconductor and contact, each with two interfaces and its own orientation of the contact, which takes the strain. The learned potential PET-MAD chose each cell's endings and arrangement. Our DFT code then relaxed all but the semiconductor's middle in r²SCAN (PAW, 480 eV). A barrier joins r²SCAN's Fermi level to the bulk's HSE06 band edges through the electrostatic potential in that middle, with spin–orbit coupling in the valence edge. It is the named face's, and the interface energy is the mean of that face's and the opposite one's. The interface energy is against the bulk semiconductor and the strained contact, whose strain energy is the learned potential's, at the chemical potentials given, which are in the middle of any range that is left free, and against the pure element for any added atoms. That with no reservoir has each cell at the potentials that favour it least, of those that the two crystals allow with the difference between the two mixed elements held as given. A relaxation has settled once its forces are under 0.12 eV/Å and the next step promises under 0.03 eV, or once they are under 0.35 eV/Å and two steps have gained under 0.03 eV.", "check_against_measurements": {"summary": "This method failed its comparison with measurements on such contacts. Against published electron barriers of 13 contacts on GaN and AlN, it was 1.16 eV off (root mean square), though studies of n-type and p-type layers differ by more than that among themselves. Within one study, the difference between two contacts was 1.00 eV off, which is worse than the 0.42 eV of predicting none. AlGaN₂, BN, most compounds and interface energies are unchecked. That comparison came before the search was made to favour stoichiometric faces, and a rerun of most of its cases was still worse than predicting none. The calculated gaps of GaN and AlN are 3.15 and 5.61 eV, against a measured 3.43 (Liu et al., MRS Proceedings) and 6.02 (Physical Review B 82, 075208, 2010). So these values are this method's, and aren't known to be a real contact's.", "properties": {}}, "notes": ["across this face the ordered alloy is a stack of pure planes, and each face is tried with only three of its four endings, so which parent compound's layer the contact meets, and a surplus of up to a plane, needn't be a preference", "on this polar face the barrier is rough, as the potential's slope in the semiconductor's middle is followed in a straight line to the face", "every interface is clean and at 0 K; the search lets the outer 3 to 4 Å of each crystal mix, which for a reactive metal can take up most or all of the contact, as that may be only 11 Å thick", "the search is short and can miss the lowest arrangement, and the barriers have no image lowering or band bending", "the k-mesh is shifted to leave out the zone's centre, so states at a band's very edge aren't sampled; a negative barrier means that the Fermi level lies in the band, and its size is rough", "VASP supplied the band edges' small steps from the k-mesh to the true extrema, and the spin–orbit shift", "the two mixed elements' chemical potentials differ as the energies of formation of AlN and GaN do, or as nearly as the contact allows", "in choosing the cells, any more or less N than a stoichiometric face has was priced at whichever end of the semiconductor's range of chemical potentials favours it least", "AlGaN₂ is an ordered crystal, which stands for the alloy with equal parts", "the search could add or remove outer atoms, so the element that meets the contact needn't be the one that usually ends this face"], "electron_barrier_eV": 2.54, "hole_barrier_eV": 1.65, "hse06_band_gap_eV": 4.18, "interface_energy_J_per_m2": 1.76, "interface_energy_with_no_reservoir_J_per_m2": 1.76, "values_are": "means over the cells", "cells_without_a_result": 0, "barrier_standard_error_eV": 0.63, "barrier_standard_error_is": "from these cells' scatter", "chemical_potentials_against_the_elements_eV": {"Al": -2.6, "Ga": -0.65, "N": -0.65, "Co": 0.03, "Sn": 0.03}, "cells": [{"contact_face": "(100)", "contact_strains_percent": [0.3, -0.3], "area_angstrom2": 34.3, "formula": "Al20Co8Ga16N36Sn20", "electron_barrier_eV": 1.91, "hole_barrier_eV": 2.28, "interface_energy_J_per_m2": 1.85, "rough_electron_barrier_at_the_opposite_face_eV": 0.72, "k_mesh": [6, 4, 1], "largest_force_eV_per_angstrom": 0.103, "relaxation_settled": true, "thickest_mixed_layer_angstrom": 0.0, "contact_atoms": 28, "contact_atoms_over_3.6_angstrom_from_the_semiconductors": 20, "structure_from_the_learned_potential": {"lattice_angstrom": [[4.718, 2.724, 0.0], [-3.145, 5.448, 0.0], [2.092, 1.214, 38.824]], "species": ["Sn", "Sn", "Co", "Co", "Sn", "Sn", "Sn", "Sn", "Al", "Al", "N", "N", "N", "N", "Al", "Al", "Ga", "Ga", "Ga", "N", "N", "N", "N", "Ga", "Al", "Al", "Al", "Al", "N", "N", "N", "N", "Ga", "Ga", "Ga", "Ga", "N", "N", "N", "N", "Al", "Al", "Al", "Al", "N", "N", "N", "N", "Ga", "Ga", "Ga", "Ga", "N", "N", "N", "N", "Al", "Al", "Al", "Al", "N", "N", "N", "N", "Ga", "Ga", "Ga", "Ga", "N", "N", "N", "N", "Al", "Al", "Al", "Al", "N", "N", "N", "N", "Sn", "Sn", "Sn", "Sn", "Co", "Co", "Sn", "Sn", "Sn", "Sn", "Co", "Co", "Sn", "Sn", "Sn", "Sn", "Co", "Co", "Sn", "Sn"], "cartesian_positions_angstrom": [[-0.618, 6.648, -15.952], [-0.847, 1.601, -15.953], [1.631, 5.487, -14.998], [-0.728, 4.125, -14.999], [-2.952, 5.24, -13.64], [1.485, 3.004, -13.642], [-0.001, 5.597, -13.026], [-1.447, 2.653, -13.029], [0.006, 5.456, -10.368], [-1.558, 2.719, -10.37], [1.551, 0.929, -9.948], [1.586, 6.368, -9.883], [0.02, 3.632, -9.882], [3.156, 3.598, -9.949], [-3.128, 5.427, -10.514], [1.567, 2.743, -10.511], [0.011, 3.629, -7.886], [1.577, 6.364, -7.887], [3.148, 3.614, -7.922], [1.58, 2.721, -7.283], [-3.143, 5.453, -7.283], [-0.009, 5.455, -7.297], [-1.57, 2.71, -7.297], [1.56, 0.916, -7.922], [-1.57, 2.719, -5.371], [-0.002, 5.45, -5.371], [0.002, 0.002, -5.364], [1.578, 2.722, -5.364], [1.574, 6.354, -4.832], [-1.572, 6.355, -4.824], [3.147, 3.631, -4.824], [0.001, 3.632, -4.832], [1.573, 6.356, -2.846], [-1.573, 6.356, -2.846], [3.145, 3.632, -2.846], [0.0, 3.632, -2.846], [-1.573, 2.724, -2.178], [0.0, 5.448, -2.178], [0.0, 0.0, -2.178], [1.573, 2.724, -2.178], [-1.573, 2.724, -0.286], [0.0, 5.448, -0.286], [0.0, 0.0, -0.286], [1.573, 2.724, -0.286], [1.573, 6.356, 0.286], [-1.573, 6.356, 0.286], [3.145, 3.632, 0.286], [0.0, 3.632, 0.286], [1.573, 6.356, 2.252], [-1.573, 6.356, 2.252], [3.145, 3.632, 2.252], [0.0, 3.632, 2.252], [-1.573, 2.724, 2.919], [0.0, 5.448, 2.919], [0.0, 0.0, 2.919], [1.573, 2.724, 2.919], [-1.572, 2.726, 4.806], [0.002, 5.448, 4.806], [0.001, 0.001, 4.806], [1.574, 2.724, 4.806], [1.573, 6.357, 5.393], [-1.572, 6.355, 5.393], [3.145, 3.633, 5.393], [0.001, 3.631, 5.393], [0.002, 3.629, 7.343], [3.145, 3.636, 7.342], [-1.57, 6.354, 7.342], [1.571, 6.36, 7.343], [-1.576, 2.728, 8.025], [0.002, 5.444, 8.025], [-0.001, 0.006, 8.028], [1.576, 2.722, 8.027], [-1.578, 2.741, 9.899], [1.575, 2.72, 9.902], [0.012, 5.438, 9.9], [1.571, 8.176, 9.903], [1.557, 6.371, 10.496], [3.147, 3.645, 10.491], [0.005, 3.612, 10.496], [-1.561, 6.352, 10.492], [3.01, 3.81, 12.643], [-1.485, 6.154, 12.645], [0.024, 3.637, 12.723], [1.59, 6.378, 12.728], [0.126, 1.63, 14.334], [3.045, 2.023, 14.334], [3.029, 5.357, 15.698], [-0.16, 5.414, 15.706], [1.37, 2.796, 16.368], [4.663, 2.535, 16.37], [1.445, 5.233, 17.718], [-1.044, 4.098, 17.723], [3.638, 4.195, 18.647], [2.293, 1.073, 18.649], [2.01, 6.934, 19.719], [0.706, 3.743, 19.72], [0.567, 1.267, 20.757], [2.942, 2.602, 20.756], [-0.345, 5.561, 21.802], [3.058, 5.114, 21.801]]}, "structure_relaxed_in_r2scan": {"lattice_angstrom": [[4.718, 2.724, 0.0], [-3.145, 5.448, 0.0], [1.792, 1.032, 38.799]], "species": ["Sn", "Sn", "Co", "Co", "Sn", "Sn", "Sn", "Sn", "Al", "Al", "N", "N", "N", "N", "Al", "Al", "Ga", "Ga", "Ga", "N", "N", "N", "N", "Ga", "Al", "Al", "Al", "Al", "N", "N", "N", "N", "Ga", "Ga", "Ga", "Ga", "N", "N", "N", "N", "Al", "Al", "Al", "Al", "N", "N", "N", "N", "Ga", "Ga", "Ga", "Ga", "N", "N", "N", "N", "Al", "Al", "Al", "Al", "N", "N", "N", "N", "Ga", "Ga", "Ga", "Ga", "N", "N", "N", "N", "Al", "Al", "Al", "Al", "N", "N", "N", "N", "Sn", "Sn", "Sn", "Sn", "Co", "Co", "Sn", "Sn", "Sn", "Sn", "Co", "Co", "Sn", "Sn", "Sn", "Sn", "Co", "Co", "Sn", "Sn"], "cartesian_positions_angstrom": [[-0.543, 6.678, -15.98], [-0.785, 1.648, -15.982], [1.625, 5.582, -14.984], [-0.649, 4.073, -14.984], [-2.947, 5.262, -13.601], [1.508, 2.994, -13.604], [-0.029, 5.606, -13.034], [-1.453, 2.623, -13.035], [0.007, 5.451, -10.407], [-1.567, 2.729, -10.408], [1.551, 0.927, -9.945], [1.578, 6.367, -9.867], [0.012, 3.631, -9.868], [3.151, 3.604, -9.945], [-3.134, 5.423, -10.567], [1.557, 2.746, -10.566], [0.009, 3.628, -7.912], [1.574, 6.366, -7.912], [3.146, 3.613, -7.958], [1.581, 2.72, -7.273], [-3.145, 5.457, -7.273], [-0.014, 5.456, -7.285], [-1.573, 2.708, -7.285], [1.556, 0.918, -7.958], [-1.574, 2.718, -5.383], [-0.006, 5.45, -5.383], [-0.001, 0.003, -5.377], [1.575, 2.722, -5.377], [1.571, 6.354, -4.817], [-1.575, 6.356, -4.808], [3.144, 3.63, -4.808], [-0.002, 3.631, -4.817], [1.573, 6.356, -2.846], [-1.573, 6.356, -2.846], [3.145, 3.632, -2.846], [0.0, 3.632, -2.846], [-1.573, 2.724, -2.178], [0.0, 5.448, -2.178], [0.0, 0.0, -2.178], [1.573, 2.724, -2.178], [-1.573, 2.724, -0.286], [0.0, 5.448, -0.286], [0.0, 0.0, -0.286], [1.573, 2.724, -0.286], [1.573, 6.356, 0.286], [-1.573, 6.356, 0.286], [3.145, 3.632, 0.286], [0.0, 3.632, 0.286], [1.573, 6.356, 2.252], [-1.573, 6.356, 2.252], [3.145, 3.632, 2.252], [0.0, 3.632, 2.252], [-1.573, 2.724, 2.919], [0.0, 5.448, 2.919], [0.0, 0.0, 2.919], [1.573, 2.724, 2.919], [-1.566, 2.729, 4.819], [0.008, 5.451, 4.819], [0.006, 0.004, 4.82], [1.58, 2.727, 4.82], [1.579, 6.36, 5.386], [-1.564, 6.358, 5.385], [3.152, 3.638, 5.385], [0.007, 3.636, 5.386], [0.015, 3.638, 7.357], [3.16, 3.65, 7.354], [-1.549, 6.36, 7.354], [1.586, 6.366, 7.356], [-1.561, 2.74, 8.016], [0.02, 5.451, 8.016], [0.015, 0.015, 7.998], [1.594, 2.729, 7.998], [-1.551, 2.78, 9.925], [1.573, 2.736, 9.894], [0.057, 5.436, 9.924], [1.583, 8.168, 9.893], [1.583, 6.392, 10.497], [3.16, 3.652, 10.434], [0.038, 3.623, 10.498], [-1.548, 6.359, 10.434], [3.007, 3.853, 12.57], [-1.453, 6.123, 12.57], [0.089, 3.542, 12.932], [1.538, 6.474, 12.913], [0.059, 1.246, 14.395], [2.68, 2.153, 14.39], [2.767, 5.077, 15.549], [-0.516, 5.31, 15.551], [1.018, 2.668, 16.446], [4.388, 2.276, 16.446], [1.162, 5.151, 17.615], [-1.252, 3.885, 17.618], [3.368, 4.057, 18.641], [2.048, 0.894, 18.642], [1.786, 6.793, 19.666], [0.482, 3.605, 19.666], [0.326, 1.155, 20.745], [2.732, 2.435, 20.744], [-0.575, 5.422, 21.786], [2.832, 4.97, 21.785]]}}, {"contact_face": "(110)", "contact_strains_percent": [5.7, 0.3], "area_angstrom2": 25.7, "formula": "Al15Co6Ga12N27Sn13", "electron_barrier_eV": 3.17, "hole_barrier_eV": 1.02, "interface_energy_J_per_m2": 1.67, "rough_electron_barrier_at_the_opposite_face_eV": 0.47, "k_mesh": [6, 6, 1], "largest_force_eV_per_angstrom": 0.082, "relaxation_settled": true, "thickest_mixed_layer_angstrom": 0.0, "contact_atoms": 19, "contact_atoms_over_3.6_angstrom_from_the_semiconductors": 14, "structure_from_the_learned_potential": {"lattice_angstrom": [[4.718, 2.724, 0.0], [-4.718, 2.724, 0.0], [-1.595, 0.903, 38.09]], "species": ["Sn", "Sn", "Sn", "Al", "Al", "N", "N", "N", "Al", "Ga", "Ga", "Ga", "N", "N", "N", "Al", "Al", "Al", "N", "N", "N", "Ga", "Ga", "Ga", "N", "N", "N", "Al", "Al", "Al", "N", "N", "N", "Ga", "Ga", "Ga", "N", "N", "N", "Al", "Al", "Al", "N", "N", "N", "Ga", "Ga", "Ga", "N", "N", "N", "Al", "Al", "Al", "N", "N", "N", "Sn", "Sn", "Co", "Co", "Sn", "Sn", "Sn", "Sn", "Co", "Co", "Sn", "Sn", "Sn", "Sn", "Co", "Co"], "cartesian_positions_angstrom": [[-4.698, 2.734, -13.991], [-1.534, 2.728, -13.107], [1.597, 2.752, -13.105], [-1.565, 2.718, -10.408], [1.576, 2.729, -10.408], [1.56, 0.897, -9.925], [-1.549, 0.894, -9.91], [0.002, 3.653, -9.91], [0.007, -0.001, -10.509], [1.565, 0.902, -7.91], [-1.563, 0.9, -7.904], [0.0, 3.641, -7.904], [0.002, -0.001, -7.276], [-1.573, 2.722, -7.298], [1.573, 2.721, -7.297], [-1.571, 2.723, -5.371], [0.002, 0.0, -5.361], [1.574, 2.722, -5.371], [-3.143, 3.631, -4.827], [-1.574, 0.907, -4.828], [0.0, 3.63, -4.828], [-3.145, 3.632, -2.846], [-1.573, 0.908, -2.846], [0.0, 3.632, -2.846], [-1.573, 2.724, -2.178], [0.0, 0.0, -2.178], [1.573, 2.724, -2.178], [-1.573, 2.724, -0.286], [0.0, 0.0, -0.286], [1.573, 2.724, -0.286], [-3.145, 3.632, 0.286], [-1.573, 0.908, 0.286], [0.0, 3.632, 0.286], [-3.145, 3.632, 2.252], [-1.573, 0.908, 2.252], [0.0, 3.632, 2.252], [-1.573, 2.724, 2.919], [0.0, 0.0, 2.919], [1.573, 2.724, 2.919], [-1.571, 2.723, 4.816], [-0.001, 0.001, 4.816], [1.576, 2.725, 4.817], [-3.146, 3.631, 5.381], [-1.572, 0.909, 5.392], [0.0, 3.632, 5.381], [-3.145, 3.631, 7.344], [-0.002, 3.634, 7.344], [-1.57, 0.91, 7.371], [1.562, 2.719, 8.0], [-1.573, 2.737, 8.01], [-4.707, 2.719, 8.009], [1.625, 2.754, 9.895], [-0.052, 0.028, 9.914], [-1.574, 2.666, 9.914], [3.143, 3.631, 10.438], [-3.142, 3.628, 10.47], [-0.001, 3.638, 10.471], [1.512, 1.059, 12.58], [0.101, 3.507, 12.582], [-1.558, 3.642, 14.431], [-3.915, 2.284, 14.432], [-1.558, 0.922, 14.562], [1.568, 0.959, 16.458], [0.038, 3.607, 16.455], [-1.558, 0.917, 17.791], [-1.555, 3.644, 18.644], [-3.915, 2.282, 18.644], [0.799, 2.282, 19.299], [3.93, 2.313, 20.804], [-2.327, 2.252, 20.805], [0.794, 2.276, 22.264], [-3.913, 2.272, 22.925], [-1.562, 3.652, 22.926]]}, "structure_relaxed_in_r2scan": {"lattice_angstrom": [[4.718, 2.724, 0.0], [-4.718, 2.724, 0.0], [-1.642, 0.864, 38.083]], "species": ["Sn", "Sn", "Sn", "Al", "Al", "N", "N", "N", "Al", "Ga", "Ga", "Ga", "N", "N", "N", "Al", "Al", "Al", "N", "N", "N", "Ga", "Ga", "Ga", "N", "N", "N", "Al", "Al", "Al", "N", "N", "N", "Ga", "Ga", "Ga", "N", "N", "N", "Al", "Al", "Al", "N", "N", "N", "Ga", "Ga", "Ga", "N", "N", "N", "Al", "Al", "Al", "N", "N", "N", "Sn", "Sn", "Co", "Co", "Sn", "Sn", "Sn", "Sn", "Co", "Co", "Sn", "Sn", "Sn", "Sn", "Co", "Co"], "cartesian_positions_angstrom": [[-4.686, 2.746, -13.955], [-1.533, 2.748, -13.108], [1.613, 2.764, -13.109], [-1.564, 2.714, -10.44], [1.571, 2.736, -10.44], [1.563, 0.902, -9.925], [-1.555, 0.894, -9.901], [-0.003, 3.651, -9.902], [0.003, 0.0, -10.542], [1.564, 0.902, -7.934], [-1.563, 0.9, -7.922], [-0.002, 3.643, -7.923], [0.003, 0.0, -7.269], [-1.576, 2.723, -7.291], [1.571, 2.721, -7.291], [-1.574, 2.724, -5.379], [0.001, -0.0, -5.368], [1.572, 2.722, -5.379], [-3.144, 3.632, -4.82], [-1.574, 0.908, -4.823], [-0.0, 3.63, -4.822], [-3.145, 3.632, -2.846], [-1.573, 0.908, -2.846], [0.0, 3.632, -2.846], [-1.573, 2.724, -2.178], [0.0, 0.0, -2.178], [1.573, 2.724, -2.178], [-1.573, 2.724, -0.286], [0.0, 0.0, -0.286], [1.573, 2.724, -0.286], [-3.145, 3.632, 0.286], [-1.573, 0.908, 0.286], [0.0, 3.632, 0.286], [-3.145, 3.632, 2.252], [-1.573, 0.908, 2.252], [0.0, 3.632, 2.252], [-1.573, 2.724, 2.919], [0.0, 0.0, 2.919], [1.573, 2.724, 2.919], [-1.572, 2.723, 4.822], [-0.001, 0.002, 4.822], [1.575, 2.726, 4.822], [-3.145, 3.633, 5.376], [-1.572, 0.909, 5.387], [0.0, 3.634, 5.376], [-3.144, 3.633, 7.345], [0.0, 3.636, 7.345], [-1.57, 0.911, 7.37], [1.564, 2.721, 7.995], [-1.571, 2.738, 8.0], [-4.706, 2.721, 8.002], [1.621, 2.755, 9.895], [-0.047, 0.03, 9.909], [-1.573, 2.673, 9.907], [3.145, 3.635, 10.425], [-3.139, 3.63, 10.464], [-0.003, 3.642, 10.464], [1.522, 1.056, 12.58], [0.088, 3.51, 12.581], [-1.556, 3.641, 14.439], [-3.918, 2.285, 14.437], [-1.556, 0.921, 14.604], [1.585, 0.941, 16.448], [0.024, 3.629, 16.449], [-1.555, 0.922, 17.78], [-1.549, 3.634, 18.653], [-3.924, 2.297, 18.646], [0.804, 2.284, 19.264], [3.941, 2.32, 20.814], [-2.324, 2.252, 20.812], [0.78, 2.277, 22.256], [-3.875, 2.214, 22.939], [-1.603, 3.713, 22.94]]}}], "run_times": ["structure search with the learned potential PET-MAD, 2 runs (73 to 100 atoms): 417 to 490 s each on 16 vCPUs (AMD EPYC).", "r²SCAN relaxation in our DFT code, 2 runs (73 to 100 atoms): 217 to 543 s each on 16 vCPUs (Intel Xeon).", "r²SCAN single point in our DFT code (100 atoms): 797 s on 16 vCPUs (Intel Xeon).", "r²SCAN single point in our DFT code (73 atoms): 86 s on 16 vCPUs (Intel Xeon)."]}